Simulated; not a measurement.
{"formula": "C24H16HgMn2N4S6Sb2", "space_group": "P-1", "property": "magnetocrystalline anisotropy and orbital moments", "method": {"name": "r²SCAN with spin–orbit coupling, in the projected form, by second variation", "program": "dft", "known_error": "On insulators with first-row d³ or high-spin d⁵ ions in our tests, it missed the measured anisotropy by up to 0.35 meV per magnetic atom. On eight of those in the DFT code, second variation missed by up to 0.13 meV, which was half of that crystal's measured value, and gave the wrong sign for one with a tiny anisotropy. r²SCAN has no unique form for spins that can tilt. On 60 random magnets with small cells, in the DFT code but with older PAW data and coarser k-meshes, the spin–orbit part in its multicollinear form, which we trust less, differed from the projected form's by a median of 21%, and had the other sign for 6. In the projected form, second variation came within 10% of self-consistent runs for 56 of the 58 of those that had both."}, "notes": ["These values belong to the calculated collinear order, which may well not be the real one, and another order would have others.", "With so heavy an element, second variation can be a third off a self-consistent result.", "The anisotropy is for 0 K, and includes the dipolar energy. We haven't tested the orbital moments against measurements.", "The remaining notes are on the crystal's structure and ground state.", "Without a U, the gap in r²SCAN+rVV10 of a compound with moments on an open d shell can be several times too narrow.", "r²SCAN+rVV10 can choose the wrong magnetic order, or give one to a crystal that really has none."], "caution": "Some of these results are doubtful; see the notes after them.", "structure": {"cell": {"a": 7.669, "b": 8.43, "c": 11.457, "alpha": 106.92, "beta": 93.15, "gamma": 101.51}, "sites": [["N", "2i", 0.2168, 0.5874, 0.7908], ["N", "2i", 0.4292, 0.7514, 0.6628], ["H", "2i", -0.0201, 0.171, 0.4275], ["H", "2i", 0.0956, 0.7055, 0.1437], ["H", "2i", 0.1136, 0.8462, 0.3676], ["H", "2i", 0.1241, 0.5746, 0.9525], ["H", "2i", 0.1594, 0.3294, 0.3098], ["H", "2i", 0.3871, 0.5863, 0.3065], ["H", "2i", 0.382, 0.0445, 0.3442], ["H", "2i", 0.4026, 0.1386, 0.5742], ["Mn", "2i", 0.4307, 0.8238, 0.8702], ["Hg", "1a", 0, 0, 0], ["C", "2i", 0.0112, 0.6463, 0.1992], ["C", "2i", 0.0219, 0.7241, 0.3236], ["C", "2i", 0.0731, 0.2911, 0.4751], ["C", "2i", 0.0855, 0.3566, 0.6055], ["C", "2i", 0.1101, 0.5101, 0.8545], ["C", "2i", 0.1721, 0.3788, 0.4094], ["C", "2i", 0.2047, 0.5138, 0.6682], ["C", "2i", 0.2943, 0.5372, 0.47], ["C", "2i", 0.3135, 0.6034, 0.5995], ["C", "2i", 0.3983, 0.6336, 0.4062], ["C", "2i", 0.4738, 0.1615, 0.3997], ["C", "2i", 0.4863, 0.215, 0.5282], ["Sb", "2i", 0.3827, 0.2472, 0.8773], ["S", "2i", 0.1488, 0.9702, 0.822], ["S", "2i", 0.341, 0.3448, 0.0891], ["S", "2i", 0.3697, 0.8864, 0.0942]], "relaxed_in": "r²SCAN+rVV10", "starting_structure": "a measured one from the Crystallography Open Database"}, "values": {"anisotropy_constant_MJ_per_m3": 0.03, "anisotropy_energy_meV_per_magnetic_atom": 0.065, "easy_axis": "[1 −0.46 0.15]", "hard_axis": "[0.56 1 0.52]", "direction_is_clear_of_the_known_error": false, "orbital_moments_μB": {"spins along [1 −0.46 0.15]": {"Mn": 0.004}, "spins along [−0.79 −0.47 1]": {"Mn": 0.004}}}, "ground_state": {"method": "r²SCAN+rVV10", "program": "dft", "energy_above_hull_meV_per_atom": 160, "magnetic_order": "antiferromagnetic"}, "notes_on_the_results": {"notes": ["In the calculated order, spins are opposed in all of the Mn–Mn pairs at 3.47 Å. The real crystal's pattern can be another.", "Spin–orbit coupling is added to the collinear state by second variation. In r²SCAN the spin moments within atomic spheres are Mn ±4.15 μB. Without spin–orbit coupling, and on a rough k-mesh, the gap is about 1.0 eV.", "The easiest direction comes out as [1 −0.46 0.15]. Spins along [−0.79 −0.47 1] cost 0.065 meV per magnetic atom more, and along [0.56 1 0.52], the hardest, 0.141. The barrier between the first two is K = 0.0303 MJ/m³. In our tests on insulators semilocal functionals have missed by as much as this K, so which direction is easiest is in some doubt.", "In meV per magnetic atom, the energy along [−0.79 −0.47 1] less that along [1 −0.46 0.15] is made of +0.062 from spin–orbit coupling in second variation and +0.003 from the dipolar fields between the atoms (without a sample's shape). Half the change in each element's spin–orbit energy is N +0.002, H +0.000, Mn +0.016, Hg −0.005, C +0.000, Sb +0.051, S −0.002. That splits what two elements cause together equally between them, and would add up to the first part if second order were exact.", "Orbital moments are means over a site's atoms, projected on orthogonalised (Löwdin) atomic orbitals, in second variation, and positive where parallel to the atom's spin.", "The dipolar part is summed over the spin density of the run without spin–orbit coupling. It leaves out each atom's field on itself, taking an atom to be all the points that lie nearest to it. With touching spheres as the atoms, it would be +0.008 meV per magnetic atom, in place of +0.003.", "In its projected form, r²SCAN sees the spin density only along the direction that is being tested, so a tilt of the spins away from that direction has no exchange field.", "The finest k-mesh has 96 points, with a smearing of 0.05 eV. The directions are compared by their free energies at that smearing. The PAW data and the cutoff, of 561 eV, are the defaults of the DFT code."]}, "run_times": {"this_property": ["r²SCAN single point (110 atoms, 12 k-points, spin-polarised): 26 s on 16 vCPUs (Intel Xeon).", "NumPy and SciPy, dipolar sum over the spin density: 63 s on 16 vCPUs (Intel Xeon).", "r²SCAN single point with force-theorem magnetic anisotropy, continued from the converged state, 2 runs (110 atoms, 12 k-points, spin-polarised): 2.3 min and 6.5 min (96-point k-mesh for the non-self-consistent bands) on 16 vCPUs (Intel Xeon).", "Together these used 2.7 vCPU-hours."]}}